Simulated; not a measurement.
{"series": "A radical breaks one of a surface atom's bonds (the surface: Ge(111), with one H on each top Ge atom; the site: 1; the bond: to *Ge (a back bond); the atom's end groups: Br₃; the atom's bonds to the solid: 1; the atom that the radical attacks: the reacting one; the added atom: Si)", "what_changes": "the etchant", "about": "These values are gathered from the members' own records, and the series may have further members that aren't given here. A pair of members is compared in the methods that have both. The methods disagree on it if two put it in opposite orders, each by more than any stated margin, and it's otherwise too close to tell if one is within that margin. Signs are counted likewise. A percentage is null where the mean size is within the margin. Agreement between methods doesn't show that they're right.", "quantities": [{"quantity": "the largest rise on the whole way from the reactants to the products, any desorption included, in eV", "methods_and_checks": ["Plane-wave PAW DFT on slabs in the DFT code, with no zero-point terms. A learned potential proposed the structures, r²SCAN+rVV10 converged them, and any other method is a single point on those. For five abstractions of H from silanes and germane by H or Br atoms in the gas, whose measured activation energies are 0.03 to 0.22 eV, r²SCAN+rVV10 and HSE06-D3(BJ) gave no barrier, and CCSD(T) on r²SCAN+rVV10's paths was 67% too low, so all missed our mark. The highest step of one atom's removal didn't predict the measured activation energies of eight whole etches of Si and SiO₂, and missed our mark. Three of those, all by halogens or their atoms, had a stage for which no path to a stable product was found, and the other five were off by 0.8 eV on average (about 80%). RPBE has no dispersion term, so can put a state that dispersion binds, as it does a large adsorbed molecule, far too high. The methods' agreement is therefore also counted without it. A value “on a cluster” is a hybrid's on the slab, corrected to the named method on a cluster that is cut from it, and so isn't independent of that hybrid's."], "members": [{"member": "Br", "note": "Its own record lists a doubt. One of its states has partly filled levels, and so no true spin state.", "r²SCAN+rVV10": 0.32, "HSE06-D3(BJ)": 0.56, "rev-vdW-DF2": 0.31, "RPBE": 0.24}, {"member": "H", "note": "No saddle was found. Its own record lists a doubt. Its path was found by leading the etchant in along one line, and a free one may react elsewhere first.", "r²SCAN+rVV10": 0.36, "HSE06-D3(BJ)": 0.6, "rev-vdW-DF2": 0.35, "RPBE": 0.0, "ωB97M-V on a cluster": 0.52}], "agreement": {"margin": 0.03, "all methods but RPBE and ωB97M-V on a cluster": {"on_each_member's_sign": {"agree": 2, "disagree": 0}, "on_each_pair's_order": {"agree": 1, "disagree": 0}}, "all methods": {"on_each_member's_sign": {"agree": 1, "disagree": 0, "too_close_to_tell": 1}, "on_each_pair's_order": {"agree": 0, "disagree": 1}}, "HSE06-D3(BJ) against r²SCAN+rVV10": {"on_each_member's_sign": {"agree": 2, "disagree": 0}, "on_each_pair's_order": {"agree": 1, "disagree": 0}, "mean_difference": 0.24, "mean_absolute_difference_as_percent_of_the_mean_size": 70.6, "mean_absolute_difference_in_changes_between_members_as_percent_of_their_mean_size": 0.0}, "rev-vdW-DF2 against r²SCAN+rVV10": {"on_each_member's_sign": {"agree": 2, "disagree": 0}, "on_each_pair's_order": {"agree": 1, "disagree": 0}, "mean_difference": -0.01, "mean_absolute_difference_as_percent_of_the_mean_size": 2.9, "mean_absolute_difference_in_changes_between_members_as_percent_of_their_mean_size": 0.0}, "RPBE against r²SCAN+rVV10": {"on_each_member's_sign": {"agree": 1, "disagree": 0, "too_close_to_tell": 1}, "on_each_pair's_order": {"agree": 0, "disagree": 1}, "mean_difference": -0.22, "mean_absolute_difference_as_percent_of_the_mean_size": 64.7, "mean_absolute_difference_in_changes_between_members_as_percent_of_their_mean_size": 700.0}}}, {"quantity": "the reaction energy, in eV", "methods_and_checks": ["Plane-wave PAW DFT on slabs in the DFT code, with no zero-point terms. A learned potential proposed the structures, r²SCAN+rVV10 converged them, and any other method is a single point on those. For five abstractions of H from silanes and germane by H or Br atoms in the gas, whose measured activation energies are 0.03 to 0.22 eV, r²SCAN+rVV10 and HSE06-D3(BJ) gave no barrier, and CCSD(T) on r²SCAN+rVV10's paths was 67% too low, so all missed our mark. The highest step of one atom's removal didn't predict the measured activation energies of eight whole etches of Si and SiO₂, and missed our mark. Three of those, all by halogens or their atoms, had a stage for which no path to a stable product was found, and the other five were off by 0.8 eV on average (about 80%). RPBE has no dispersion term, so can put a state that dispersion binds, as it does a large adsorbed molecule, far too high. The methods' agreement is therefore also counted without it. A value “on a cluster” is a hybrid's on the slab, corrected to the named method on a cluster that is cut from it, and so isn't independent of that hybrid's."], "members": [{"member": "Br", "note": "Its own record lists a doubt. One of its states has partly filled levels, and so no true spin state. It's to the lowest product found. The path's own is -1.00 eV in r²SCAN+rVV10. r²SCAN+rVV10 chose that product, and in rev-vdW-DF2 and RPBE the record's other one is lower.", "r²SCAN+rVV10": -1.05, "HSE06-D3(BJ)": -0.65, "rev-vdW-DF2": -1.06, "RPBE": -1.69, "ωB97M-V on a cluster": -0.69}, {"member": "H", "note": "Its own record lists a doubt.", "r²SCAN+rVV10": -0.96, "HSE06-D3(BJ)": -0.56, "rev-vdW-DF2": -1.11, "RPBE": -1.81, "ωB97M-V on a cluster": -0.78}], "agreement": {"margin": 0.03, "all methods but RPBE and ωB97M-V on a cluster": {"on_each_member's_sign": {"agree": 2, "disagree": 0}, "on_each_pair's_order": {"agree": 0, "disagree": 1}}, "all methods": {"on_each_member's_sign": {"agree": 2, "disagree": 0}, "on_each_pair's_order": {"agree": 0, "disagree": 1}}, "HSE06-D3(BJ) against r²SCAN+rVV10": {"on_each_member's_sign": {"agree": 2, "disagree": 0}, "on_each_pair's_order": {"agree": 1, "disagree": 0}, "mean_difference": 0.4, "mean_absolute_difference_as_percent_of_the_mean_size": 39.8, "mean_absolute_difference_in_changes_between_members_as_percent_of_their_mean_size": 0.0}, "rev-vdW-DF2 against r²SCAN+rVV10": {"on_each_member's_sign": {"agree": 2, "disagree": 0}, "on_each_pair's_order": {"agree": 0, "disagree": 1}, "mean_difference": -0.08, "mean_absolute_difference_as_percent_of_the_mean_size": 8.0, "mean_absolute_difference_in_changes_between_members_as_percent_of_their_mean_size": 155.6}, "RPBE against r²SCAN+rVV10": {"on_each_member's_sign": {"agree": 2, "disagree": 0}, "on_each_pair's_order": {"agree": 0, "disagree": 1}, "mean_difference": -0.745, "mean_absolute_difference_as_percent_of_the_mean_size": 74.1, "mean_absolute_difference_in_changes_between_members_as_percent_of_their_mean_size": 233.3}, "ωB97M-V on a cluster against r²SCAN+rVV10": {"on_each_member's_sign": {"agree": 2, "disagree": 0}, "on_each_pair's_order": {"agree": 0, "disagree": 1}, "mean_difference": 0.27, "mean_absolute_difference_as_percent_of_the_mean_size": 26.9, "mean_absolute_difference_in_changes_between_members_as_percent_of_their_mean_size": 200.0}}}]}